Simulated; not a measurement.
{"formula": "Cs2NaYF6", "space_group": "Fm-3m", "property": "relaxed structure and formation energy", "method": {"name": "r²SCAN", "program": "dft", "known_error": "On oxides and halides in our tests, it missed measured formation enthalpies by 0.07 eV per atom and volumes by 1% on average. Its competing phases and elements may have used any of our builds. Put on one zero, their energies agreed within 0.13 meV per atom in nine of ten, but about one magnetic run in fifty ended in another state."}, "notes": ["A learned potential took the relaxation's first steps, and DFT finished it. No distortion of lower symmetry was looked for, except any that an order of spins or orbitals brings, so the crystal may be unstable against one.", "The hull is built from a list of measured and predicted phases of these elements, in the same method. Most of those were relaxed by a learned potential and then loosely by DFT, which in a few left the potential's cell as it was.", "In our tests the cohesive energies of 22 transition metals missed by 0.4 eV per atom on average, and a compound carries its elements' errors in proportion.", "The formation energy is relative to bcc Cs, bcc Na, hcp Y (ferromagnetic in r²SCAN, unlike the real metal; the moments lower that metal by about 40 meV per Y atom) and F₂ molecules.", "Our list of phases has no other structure of this formula, so none was compared.", "The gap of a halide in r²SCAN is typically 25 to 35% too narrow, by our tests."], "structure": {"cell": {"a": 9.025}, "sites": [["Cs", "8c", 0.25, 0.25, 0.25], ["Na", "4a", 0, 0, 0], ["Y", "4b", 0.5, 0.5, 0.5], ["F", "24e", 0.2589, 0, 0]], "relaxed_in": "r²SCAN", "before_relaxation": {"source": "a calculated one from the Materials Project", "space_group": "Fm-3m", "cell": {"a": 9.201}, "sites": [["Cs", "8c", 0.25, 0.25, 0.25], ["Na", "4a", 0, 0, 0], ["Y", "4b", 0.5, 0.5, 0.5], ["F", "24e", 0.2607, 0, 0]]}}, "values": {"formation_energy_eV_per_atom": -3.602, "energy_above_hull_meV_per_atom": 0, "cohesive_energy_eV_per_atom": 4.79, "band_gap_eV": 8.1, "gap_is_direct": true, "least_direct_gap_eV": 8.1, "density_g_per_cm3": 4.44, "volume_Å3_per_atom": 18.38, "magnetic_order": "none", "dimensions_of_bonding": 3, "is_polar": false, "nearest_neighbours_Å": {"Y–F": 2.18, "Na–F": 2.34, "Cs–F": 3.19}, "neighbours": {"Cs": "12 F at 3.19 Å [CsF₁₂ cuboctahedron]", "Na": "6 F at 2.34 Å [NaF₆ octahedron]", "Y": "6 F at 2.18 Å [YF₆ octahedron]", "F": "1 Y at 2.18 Å, 1 Na at 2.34 Å and 4 Cs at 3.19 Å"}, "shortest_distances_of_other_pairs_Å": {"Cs–Na": 3.91, "Cs–Y": 3.91}, "lowest_mixture_of_other_formulas": [{"formula": "Cs3YF6", "space_group": "C2/c", "share_of_atoms": 0.667, "formation_energy_eV_per_atom": -3.573, "structure_is_by_analogy": true}, {"formula": "NaYF4", "space_group": "P3", "share_of_atoms": 0.2, "formation_energy_eV_per_atom": -4.011, "structure_is_from": "the Materials Project"}, {"formula": "NaF", "space_group": "Fm-3m", "share_of_atoms": 0.133, "formation_energy_eV_per_atom": -2.951, "structure_is_from": "the Materials Project"}], "energy_above_that_mixture_meV_per_atom": -24}, "measured": ["Measured at an unlisted temperature: a = 9.075 Å (Vedrine et al., Revue de Chimie Minerale 7, 593, 1970; COD 1539464). The relaxed volume is 1.6% smaller. Only the cell is compared, since that entry's coordinates are uncertain."], "notes_on_the_results": {"notes": ["Through its 6 F, Na shares corners with 6 Y. Through its 6 F, Y shares corners with 6 Na. That count leaves out Cs.", "The relaxed crystal is itself among the listed phases, one from the Materials Project, and the Materials Project or the COD lists a sample in its space group.", "No moments survive from a start with parallel spins.", "The band gap is direct, at Γ."]}, "run_times": {"relaxation_and_ground_state": ["r²SCAN single point, 2 runs (10 atoms): 7 s (4×4×4 k-mesh, spin-polarised) and 8 s (6×6×6 k-mesh) on 4 vCPUs (AMD EPYC).", "r²SCAN relaxation (10 atoms, 4×4×4 k-mesh, 4 steps): 5 s on 4 vCPUs (AMD EPYC).", "r²SCAN single point with band energies, 2 runs (10 atoms, 4×4×4 k-mesh): 5 s (bands at 2 k-points) and 11 s (bands at 32 k-points) on 4 vCPUs (AMD EPYC).", "Together these used 2.4 vCPU-minutes."]}}